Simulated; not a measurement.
{"formula": "GeSi", "space_group": "C2/m", "property": "elastic stiffness", "method": {"name": "r²SCAN, from the stresses under strains of about 1% with the atoms relaxed, at 0 K", "program": "our DFT code", "known_error": "In our tests of r²SCAN on semiconductors and insulators without moments, the bulk modulus was typically 6% from the measured one (167 crystals), and the shear modulus 4%, mostly too high (57)."}, "notes": ["The constants are the independent ones, in Voigt's notation, with x along a and y in the plane of a and b.", "The first three moduli are a polycrystal's, as Hill's means of Reuss's and Voigt's bounds, and they give the sound speeds and the Debye temperature. The hydrostatic bulk modulus is a single crystal's, in the limit of zero pressure. The minimum conductivity is Cahill's estimate of what vibrations alone would carry in the same solid fully disordered, at high temperature, and isn't the crystal's.", "An elastically stable crystal can still have unstable vibrations.", "The remaining notes are on the crystal's structure and ground state.", "The gap in r²SCAN is typically 20 to 30% too narrow, by our tests."], "caution": "The crystal's structure or ground state is in some doubt; see the notes after the results.", "values": {"bulk_modulus_GPa": 79.9, "shear_modulus_GPa": 55.5, "young_modulus_GPa": 135, "poisson_ratio": 0.22, "elastically_stable": true, "elastic_constants_GPa": {"C11": 138, "C12": 44.3, "C13": 52.5, "C22": 169, "C23": 25.4, "C33": 168, "C44": 43.0, "C55": 61.3, "C66": 61.2, "C15": -0.3, "C25": -0.1, "C35": -1.2, "C46": 0.3}, "density_g_per_cm3": 3.82, "hydrostatic_bulk_modulus_GPa": 79.9, "bulk_modulus_bounds_GPa": [79.9, 79.9], "shear_modulus_bounds_GPa": [54.5, 56.6], "universal_anisotropy_index": 0.19, "bulk_over_shear_modulus": 1.44, "young_moduli_along_x_y_z_GPa": [114, 154, 147], "linear_compressibilities_along_x_y_z_per_TPa": [4.38, 4.19, 3.96], "longitudinal_sound_speed_km_per_s": 6.35, "transverse_sound_speed_km_per_s": 3.81, "mean_sound_speed_km_per_s": 4.22, "debye_temperature_K": 449, "minimum_lattice_thermal_conductivity_W_per_m_K": 0.99}, "structure": {"cell": {"a": 17.683, "b": 3.921, "c": 7.574, "beta": 90.63}, "sites": [["Ge", "4i", 0.0582, 0, 0.4116], ["Ge", "4i", 0.2753, 0, 0.7477], ["Ge", "4i", 0.3703, 0, 0.9853], ["Si", "4i", 0.0568, 0, 0.0824], ["Si", "4i", 0.3022, 0, 0.2536], ["Si", "4i", 0.368, 0, 0.521]], "relaxed_in": "r²SCAN", "starting_structure": "a calculated one from the Open Quantum Materials Database"}, "ground_state": {"method": "r²SCAN", "program": "our DFT code", "energy_above_hull_meV_per_atom": 54, "magnetic_order": "none"}, "repeats": [{"of": "small strains", "report": ["VASP relaxed and strained the crystal again, in r²SCAN.", "Elastic constants in GPa (atoms relaxed under strains of about 1%, x along a and y in the plane of a and b): C₁₁ = 140, C₁₂ = 44.8, C₁₃ = 53.4, C₂₂ = 169, C₂₃ = 25.3, C₃₃ = 168, C₄₄ = 42.7, C₅₅ = 61.4, C₆₆ = 62.0, C₁₅ = 0.3, C₂₅ = 0.3, C₃₅ = −0.6, C₄₆ = 0.4.", "A polycrystal, by Hill's mean: bulk modulus 80.4 GPa, shear modulus 55.7 GPa, Young's modulus 136 GPa, Poisson's ratio 0.22."], "run_times": {"this_calculation": ["The learned potential PET-OMat, finite-difference Hessian to precondition DFT's relaxation, 9 runs (12 atoms): 11 to 14 s each on 4 vCPUs (AMD EPYC), summing to 1.9 min."]}}], "notes_on_the_results": {"notes": ["The remaining notes are on the crystal's structure and ground state.", "Another structure of this formula, one from the Materials Project in space group P2_1, lies 46 meV per atom below the crystal."]}, "run_times": {"this_property": ["Our DFT code, r²SCAN relaxation in a fixed cell for the elastic constants, 9 runs (12 atoms, 80 k-points): from 9 s (4 steps) to 44 s (5 steps) on 16 vCPUs, summing to 2.6 min."]}}